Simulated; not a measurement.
{"formula": "BaCu(TeO3)2", "space_group": "C2/c", "property": "lattice thermal conductivity", "of": {"temperature_K": 600}, "method": {"name": "the phonons' Boltzmann equation with three-phonon, four-phonon and isotope scattering but none by spins, and wave-like tunnelling between branches, on forces from r²SCAN", "program": "The DFT code, phono3py 4.13 and FourPhonon 1.3, with our own scripts for the force constants", "known_error": "In our test of r²SCAN near 300 K on 7 crystals with such strongly damped phonons, it was typically a factor of 1.4 from the measured value, and mostly too low. None of those was a metal or a magnet, or held hydrogen."}, "notes": ["The crystal is taken as perfectly ordered, and any mixing of its elements on one kind of site, as in a solid solution, would usually lower the conductivity, and greatly if their masses differ widely.", "The conductivity is a mean over directions, for the perfect lattice as it is at 0 K, whether or not that survives to this temperature.", "The force constants were fitted to the forces in 36 randomly displaced supercells, with Born charges found by perturbation theory with PBEsol+U, on the crystal as relaxed in that, with a U of 7 eV on Cu.", "The strongest bonds set the cubic forces' share, which says little of a loosely held atom.", "The carriers' medians are weighted by the heat that each mode carries, and that of the free path needn't be the product of the other two. These medians follow whichever modes still carry the heat, so more scattering can raise them.", "The carriers' speed along a direction is only its part that way, and the figures that name no direction are of the mean.", "Branches are counted from the lowest at each wavevector.", "The phonons' mesh has 378 wavevectors, and a listed mode's share of the heat is that of all its equivalent wavevectors together. The modes nearest Γ also stand for the longer waves that the mesh misses, so their shares, and those of the lowest frequencies, depend on the mesh. The four-phonon rates are sampled at random, so the lifetime and share of a mode that is scattered mostly that way can be far off.", "Tunnelling between branches is in the conductivity, and is left out of the shares of the heat and of the medians.", "An element's sites are numbered in the order in which the structure lists them.", "The heat capacity and the diffusivity too are the vibrations' alone.", "Wavevectors q are in the reciprocal axes of the conventional cell.", "The values leave out spin–orbit coupling.", "The remaining notes are on the crystal's structure and ground state.", "r²SCAN binds monovalent Cu in oxides too weakly against divalent Cu and the metal, by about 0.1 eV for each Cu atom in our test against measurement. So it makes Cu₂O unstable against CuO and Cu, though the real one is stable.", "r²SCAN can choose the wrong magnetic order, or give one to a crystal that really has none."], "caution": "Some of these results are doubtful; see the notes after them.", "values": {"conductivity_W_per_m_K": 1.1, "conductivity_by_axis_W_per_m_K": {"a": 0.75, "b": 1.3, "c": 1.1}, "principal_conductivities_W_per_m_K": [0.63, 1.3, 1.3], "isotopically_pure_conductivity_W_per_m_K": 1.1, "conductivity_in_100_nm_grains_W_per_m_K": 0.97, "conductivity_by_axis_within_one_100_nm_grain_W_per_m_K": {"a": 0.66, "b": 1.2, "c": 1.0}, "frequency_below_which_heat_is_carried_in_100_nm_grains_cm-1": {"50%": 43, "90%": 232}, "percent_of_heat_by_the_lowest_three_branches_in_100_nm_grains": 44, "lattice_thermal_diffusivity_mm2_per_s": 0.49, "isochoric_heat_capacity_MJ_per_m3_K": 2.17, "heat_carriers": {"median_free_path_nm": 5.2, "median_speed_km_per_s": 1.8, "median_lifetime_ps": 3.0, "percent_of_heat_capacity_that_carries_half_the_heat": 1.3}, "heat_carriers_along_the_best_direction": {"median_speed_km_per_s": 1.5, "median_lifetime_ps": 1.7, "percent_of_heat_capacity_that_carries_half_the_heat": 2.1}, "heat_carriers_along_the_worst_direction": {"median_speed_km_per_s": 1.2, "median_lifetime_ps": 4.4, "percent_of_heat_capacity_that_carries_half_the_heat": 0.36}, "frequency_below_which_heat_is_carried_cm-1": {"50%": 40, "90%": 221}, "percent_of_heat_by_frequency_cm-1": {"0 to 50": 63, "50 to 100": 17, "100 to 150": 3, "150 to 200": 5, "200 to 250": 5, "250 to 300": 2, "300 to 350": 1, "over 350": 4}, "percent_of_heat_by_branch": {"1": 16, "2": 19, "3": 14, "4": 9, "5": 9, "6": 3, "7 to 60": 30}, "modes_that_carry_the_most_heat": [{"branch": 3, "at": "q = (1/7, 1/9, 0)", "equivalent_wavevectors": 4, "frequency_cm-1": 29, "speed_km_per_s": 3.6, "lifetime_ps": 7.0, "percent_of_heat": 2.6}, {"branch": 2, "at": "q = (1/7, 0, 0)", "equivalent_wavevectors": 2, "frequency_cm-1": 11, "speed_km_per_s": 2.0, "lifetime_ps": 48, "percent_of_heat": 2.6}, {"branch": 3, "at": "q = (1/7, 0, 0)", "equivalent_wavevectors": 2, "frequency_cm-1": 19, "speed_km_per_s": 3.5, "lifetime_ps": 14, "percent_of_heat": 2.2}, {"branch": 4, "at": "q = (0, 0, 1/3)", "equivalent_wavevectors": 2, "frequency_cm-1": 28, "speed_km_per_s": 3.6, "lifetime_ps": 8.2, "percent_of_heat": 2.0}, {"branch": 2, "at": "q = (0, 0, 1/3)", "equivalent_wavevectors": 2, "frequency_cm-1": 18, "speed_km_per_s": 2.5, "lifetime_ps": 16, "percent_of_heat": 1.9}, {"branch": 2, "at": "q = (1/7, 1/9, 0)", "equivalent_wavevectors": 4, "frequency_cm-1": 22, "speed_km_per_s": 2.8, "lifetime_ps": 8.5, "percent_of_heat": 1.8}, {"branch": 2, "at": "q = (0, 1/9, 0)", "equivalent_wavevectors": 2, "frequency_cm-1": 20, "speed_km_per_s": 2.6, "lifetime_ps": 15, "percent_of_heat": 1.8}, {"branch": 1, "at": "q = (0, 0, 1/3)", "equivalent_wavevectors": 2, "frequency_cm-1": 14, "speed_km_per_s": 2.0, "lifetime_ps": 23, "percent_of_heat": 1.8}], "heat_capacity_weighted_anharmonic_linewidth_percent_of_frequency": 7.0, "cubic_forces_at_classical_thermal_displacements_percent_of_harmonic": 26, "four_phonon_percent_of_heat_carrying_phonons_scattering": 24, "tunnelling_percent_of_conductivity": 33}, "structure": {"cell": {"a": 8.372, "b": 5.297, "c": 16.097, "beta": 90.08}, "sites": [["Ba", "4e", 0, 0.0359, 0.25], ["Cu", "4a", 0, 0, 0], ["Te", "8f", 0.1519, 0.4985, 0.4153], ["O", "8f", 0.0503, 0.187, 0.9016], ["O", "8f", 0.0342, 0.2964, 0.0709], ["O", "8f", 0.1882, 0.4373, 0.3042]], "relaxed_in": "r²SCAN", "starting_structure": "a calculated one from the Open Quantum Materials Database"}, "ground_state": {"method": "r²SCAN", "program": "dft", "energy_above_hull_meV_per_atom": 21, "magnetic_order": "antiferromagnetic"}, "notes_on_the_results": {"notes": ["The direction of the lowest principal value lies 25° from a.", "The forces are those of the antiferromagnetic state that was calculated, at 0 K. Its spins then have less symmetry than the crystal, so the fit averages the force constants over their domains, and misses the harmonic forces by 0.4%. Heat that the spins carry is left out, and so is their scattering of phonons. That scattering would lower the lattice's part, above all where the spins are disordered. In our test at 300 K, MnF₂, MnO and MnTe, and NiO and Fe₂O₃ with a U, came out at 0.7 to 1.4 times their measured conductivities, but Cr₂O₃ at 3.4 times.", "The conductivity would be 25% higher without four-phonon scattering, and 1% lower in the relaxation-time approximation.", "Our own correction for the longest sound waves, which phono3py's mesh samples poorly, gives 8% of the conductivity.", "The grains' walls are taken to scatter every phonon. The conductivity in grains includes 0.35 W/(m K) of tunnelling, which was calculated again with the walls' scattering added to the modes' widths. The values by axis within one grain include tunnelling.", "Tunnelling isn't calculated again for the mean values without four-phonon scattering and with one isotope of each element, but is held at 0.35 W/(m K).", "By the fitted force constants, the lowest optical mode at Γ is 40 cm⁻¹, moving the atoms mostly along a, with 51% of its kinetic energy on Ba, 31% on Te and 18% on O (10% on O3); and the lowest mode of the waves that double the cell, at q = (0, 0, 1/2), is 21 cm⁻¹, moving the atoms mostly along a, with 45% of its kinetic energy on Te, 26% on Ba, 18% on O and 11% on Cu. Under 40 cm⁻¹ the fit can be off by tens of cm⁻¹, and can hide a weak instability. A mode can be low because its atoms are heavy, so these shares needn't show which atom is held most loosely.", "At 600 K its phonons are strongly damped. Heat then also shifts their frequencies, which is left out, and can change the value by a third or more.", "A separate calculation of its harmonic spectrum, by frozen waves, found no imaginary mode at its own wavevectors.", "The remaining notes are on the crystal's structure and ground state.", "Without a U, the gap in r²SCAN of a compound with moments on an open d shell can be several times too narrow."]}, "run_times": {"this_property": ["Drawing of randomly displaced supercells: 3 s on 4 vCPUs (AMD EPYC).", "r²SCAN single point, 40 runs (spin-polarised): from 48 s (120 atoms, 4 k-points) to 5.3 min (200 atoms, 2×2×2 k-mesh) on 16 vCPUs (AMD EPYC), summing to 59 min.", "PBEsol+U single point, 3 runs (40 atoms, spin-polarised): from 13 s (16 k-points) to 37 s (64 k-points) on 16 vCPUs (AMD EPYC), summing to 65 s.", "PBEsol+U search for the lowest filling of the orbitals (40 atoms, 6 k-points, spin-polarised, light settings): 48 s on 4 vCPUs (AMD EPYC).", "PBEsol+U relaxation (40 atoms, 16 k-points, spin-polarised, 7 steps): 28 s on 16 vCPUs (AMD EPYC).", "PBEsol+U single point with band energies, 2 runs (40 atoms, 64 k-points, spin-polarised): 52 s (bands at 30 k-points) and 55 s (bands at 60 k-points) on 16 vCPUs (AMD EPYC).", "PBEsol+U DFPT permittivity and Born charges with their ground state (40 atoms, 24 k-points, further k-points of its own for the field's response, spin-polarised): 3.0 min on 16 vCPUs (AMD EPYC).", "phono3py and FourPhonon, phonon Boltzmann transport with three-phonon scattering and randomly sampled four-phonon processes, after a fit of force constants to given forces (20 atoms, 378 three-phonon q-points): 7.0 min on 16 vCPUs (Intel Xeon).", "Together these used 19 vCPU-hours."]}}